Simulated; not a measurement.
{"formula": "Rb3LaEr2Te6", "space_group": "C2/m", "property": "Bader charges", "method": {"name": "r²SCAN+rVV10, with Bader's analysis of the density", "program": "our DFT code", "known_error": "In our tests on ten compounds of lanthanides with 4f in the core, our DFT code's charge on the lanthanide was 0.03 to 0.08 e higher than VASP's, and no other element's differed by more."}, "notes": ["A Bader charge is not an oxidation state: in a salt it's usually smaller, and in an alloy it also counts how the atoms share the space.", "Our own script averages the atoms' charges, and gives any maximum of the density on a bond between two like atoms of a non-metal or metalloid to those atoms.", "The values leave out spin–orbit coupling.", "The remaining notes are on the crystal's structure and ground state.", "Er is calculated as trivalent, with its 4f electrons held in the core, so their moment and levels are left out. Its PAW file is pslibrary's, regenerated with an added f projector that was set by agreement with VASP.", "The ground state leaves out spin–orbit coupling, which may narrow its gap.", "The gap in r²SCAN+rVV10 is typically 20 to 30% too narrow, by our tests."], "values": {"mean_charges_e": {"Rb": 0.78, "La": 1.76, "Er": 1.82, "Te": -1.29}, "mean_basin_volumes_Å3": {"Rb": 29.8, "La": 23.6, "Er": 17.3, "Te": 50.4}}, "structure": {"cell": {"a": 7.853, "b": 13.603, "c": 8.827, "beta": 107.29}, "sites": [["Rb", "2a", 0, 0, 0], ["Rb", "4g", 0, 0.3377, 0], ["La", "2d", 0, 0.5, 0.5], ["Er", "4h", 0, 0.1672, 0.5], ["Te", "4i", 0.2201, 0, 0.7017], ["Te", "8j", 0.2416, 0.3265, 0.7036]], "relaxed_in": "r²SCAN+rVV10", "starting_structure": "a calculated one from the Alexandria database"}, "ground_state": {"method": "r²SCAN+rVV10", "program": "our DFT code", "energy_above_hull_meV_per_atom": 6, "magnetic_order_without_4f_moments": "none"}, "run_times": {"this_property": ["Our DFT code, r²SCAN+rVV10 single point with Bader charges (12 atoms, 100 k-points): 23 s on 16 vCPUs (Intel Xeon)."]}}